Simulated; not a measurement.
{"formula": "Te2SO4F6", "space_group": "P2_12_12_1", "property": "Raman spectrum", "method": {"name": "harmonic modes at Γ, from force constants, Born charges and Raman tensors by perturbation theory in r²SCAN, with Placzek's formula for a powder's areas at 532 nm and 300 K, off resonance", "program": "The DFT code, with our own scripts for the modes, their symmetries and their areas", "known_error": "In our tests on 40 insulators, half of 110 measured Raman lines were met within 1.4%, and nine in ten within 7%; the line of largest area was the one that is measured strongest in 8 of 10 crystals (whose spectra we took from memory), and no efficiency was set against a measured one."}, "notes": ["Strongest means of largest area. Widths aren't calculated, and a narrow line may stand taller.", "Only a few kinds of bond are examined in naming a mode's motion, so it may also stretch others.", "Stability away from Γ wasn't calculated.", "The values leave out spin–orbit coupling.", "The remaining notes are on the crystal's structure and ground state.", "The gap in r²SCAN is typically 20 to 30% too narrow, by our tests.", "With spin–orbit coupling a gap in r²SCAN is usually too narrow, so it needn't be nearer the real one than the gap without."], "caution": "Some of these results are doubtful; see the notes after them.", "values": {"lines_allowed_by_symmetry": 153, "strongest_line_cm-1": 523, "strongest_line_percent_of_area": 12, "strongest_line_efficiency_1e-9_per_cm_per_sr": 98, "total_efficiency_1e-9_per_cm_per_sr": 830, "lines": [{"frequency_cm-1": 27, "symmetry": "A", "area_percent_of_strongest": null, "kinetic_energy_and_motion": "Te 40%, F 36%, O 16%; shifts TeF₃ groups"}, {"frequency_cm-1": 31, "symmetry": "A", "area_percent_of_strongest": null, "kinetic_energy_and_motion": "Te 49%, F 36%; shifts TeF₃ groups"}, {"frequency_cm-1": 38, "symmetry": "B3", "area_percent_of_strongest": null, "kinetic_energy_and_motion": "Te 49%, F 39%; shifts TeF₃ groups"}, {"frequency_cm-1": 42, "symmetry": "B3", "area_percent_of_strongest": null, "kinetic_energy_and_motion": "Te 41%, F 26%, O 23%"}, {"frequency_cm-1": 43, "symmetry": "A", "area_percent_of_strongest": null, "kinetic_energy_and_motion": "Te 46%, F 32%, O 17%; shifts TeF₃ groups"}, {"frequency_cm-1": 46, "symmetry": "B1", "area_percent_of_strongest": null, "kinetic_energy_and_motion": "F 41%, Te 34%, O 18%; shifts TeF₃ groups"}, {"frequency_cm-1": 49, "symmetry": "B2", "area_percent_of_strongest": null, "kinetic_energy_and_motion": "Te 50%, F 28%, O 17%; shifts TeF₃ groups"}, {"frequency_cm-1": 51, "symmetry": "B1", "area_percent_of_strongest": "<1", "kinetic_energy_and_motion": "Te 58%, F 35%; shifts TeF₃ groups"}, {"frequency_cm-1": 53, "symmetry": "A", "area_percent_of_strongest": 14, "kinetic_energy_and_motion": "Te 55%, F 29%; shifts TeF₃ groups"}, {"frequency_cm-1": 56, "symmetry": "B2", "area_percent_of_strongest": 10, "kinetic_energy_and_motion": "Te 50%, F 42%; shifts TeF₃ groups"}, {"frequency_cm-1": 57, "symmetry": "B3", "area_percent_of_strongest": 5, "kinetic_energy_and_motion": "Te 62%, F 34%; shifts TeF₃ groups"}, {"frequency_cm-1": 58, "symmetry": "B3", "area_percent_of_strongest": 18, "kinetic_energy_and_motion": "F 40%, Te 38%, O 21%; shifts TeF₃ groups"}, {"frequency_cm-1": 59, "symmetry": "B1", "area_percent_of_strongest": 2, "kinetic_energy_and_motion": "Te 41%, F 32%, O 26%; shifts TeF₃ groups"}, {"frequency_cm-1": 60, "symmetry": "B2", "area_percent_of_strongest": 7, "kinetic_energy_and_motion": "F 55%, Te 34%; shifts TeF₃ groups"}, {"frequency_cm-1": 64, "symmetry": "B1", "area_percent_of_strongest": "<1", "kinetic_energy_and_motion": "F 30%, Te 29%, O 29%"}, {"frequency_cm-1": 66, "symmetry": "B2", "area_percent_of_strongest": 2, "kinetic_energy_and_motion": "Te 48%, F 37%; shifts TeF₃ groups"}, {"frequency_cm-1": 66, "symmetry": "A", "area_percent_of_strongest": 25, "kinetic_energy_and_motion": "F 52%, Te 32%; shifts TeF₃ groups"}, {"frequency_cm-1": 69, "symmetry": "A", "area_percent_of_strongest": 29, "kinetic_energy_and_motion": "F 42%, Te 41%; shifts TeF₃ groups"}, {"frequency_cm-1": 70, "symmetry": "B1", "area_percent_of_strongest": 4, "kinetic_energy_and_motion": "F 51%, O 23%, Te 22%"}, {"frequency_cm-1": 74, "symmetry": "B2", "area_percent_of_strongest": 1, "kinetic_energy_and_motion": "F 53%, O 28%, Te 16%"}, {"frequency_cm-1": 76, "symmetry": "B3", "area_percent_of_strongest": 2, "kinetic_energy_and_motion": "F 50%, Te 43%; shifts TeF₃ groups"}, {"frequency_cm-1": 80, "symmetry": "A", "area_percent_of_strongest": 9, "kinetic_energy_and_motion": "O 38%, F 28%, Te 25%"}, {"frequency_cm-1": 82, "symmetry": "B2", "area_percent_of_strongest": 2, "kinetic_energy_and_motion": "Te 39%, F 39%, O 21%; shifts TeF₃ groups"}, {"frequency_cm-1": 85, "symmetry": "B1", "area_percent_of_strongest": 2, "kinetic_energy_and_motion": "F 47%, Te 38%; shifts TeF₃ groups"}, {"frequency_cm-1": 85, "symmetry": "B3", "area_percent_of_strongest": "<1", "kinetic_energy_and_motion": "F 60%, O 23%"}, {"frequency_cm-1": 87, "symmetry": "A", "area_percent_of_strongest": 16, "kinetic_energy_and_motion": "F 48%, O 27%, Te 19%"}, {"frequency_cm-1": 92, "symmetry": "B1", "area_percent_of_strongest": 1, "kinetic_energy_and_motion": "F 57%, O 26%"}, {"frequency_cm-1": 93, "symmetry": "B3", "area_percent_of_strongest": "<1", "kinetic_energy_and_motion": "F 53%, O 35%"}, {"frequency_cm-1": 99, "symmetry": "B2", "area_percent_of_strongest": 1, "kinetic_energy_and_motion": "O 39%, F 38%"}, {"frequency_cm-1": 100, "symmetry": "A", "area_percent_of_strongest": 9, "kinetic_energy_and_motion": "F 41%, Te 27%, O 24%"}, {"frequency_cm-1": 103, "symmetry": "B1", "area_percent_of_strongest": 2, "kinetic_energy_and_motion": "F 38%, O 31%, Te 29%"}, {"frequency_cm-1": 105, "symmetry": "B3", "area_percent_of_strongest": "<1", "kinetic_energy_and_motion": "O 38%, Te 31%, F 28%"}, {"frequency_cm-1": 113, "symmetry": "B2", "area_percent_of_strongest": "<1", "kinetic_energy_and_motion": "F 59%, O 33%"}, {"frequency_cm-1": 114, "symmetry": "A", "area_percent_of_strongest": 24, "kinetic_energy_and_motion": "F 63%, Te 20%; turns TeF₃ groups"}, {"frequency_cm-1": 117, "symmetry": "B1", "area_percent_of_strongest": "<1", "kinetic_energy_and_motion": "F 67%, Te 19%; turns TeF₃ groups"}, {"frequency_cm-1": 121, "symmetry": "B2", "area_percent_of_strongest": 1, "kinetic_energy_and_motion": "O 33%, Te 28%, F 27%"}, {"frequency_cm-1": 121, "symmetry": "B3", "area_percent_of_strongest": 3, "kinetic_energy_and_motion": "F 80%, Te 15%; turns TeF₃ groups"}, {"frequency_cm-1": 125, "symmetry": "A", "area_percent_of_strongest": 1, "kinetic_energy_and_motion": "O 67%, F 19%; turns SO₄ groups"}, {"frequency_cm-1": 129, "symmetry": "B3", "area_percent_of_strongest": "<1", "kinetic_energy_and_motion": "F 73%, O 16%; turns TeF₃ groups"}, {"frequency_cm-1": 132, "symmetry": "B1", "area_percent_of_strongest": "<1", "kinetic_energy_and_motion": "F 68%, Te 24%; turns TeF₃ groups"}, {"frequency_cm-1": 136, "symmetry": "B2", "area_percent_of_strongest": "<1", "kinetic_energy_and_motion": "F 88%; turns TeF₃ groups"}, {"frequency_cm-1": 136, "symmetry": "A", "area_percent_of_strongest": 3, "kinetic_energy_and_motion": "F 74%, Te 23%; turns TeF₃ groups"}, {"frequency_cm-1": 142, "symmetry": "B1", "area_percent_of_strongest": "<1", "kinetic_energy_and_motion": "F 53%, O 25%, Te 16%"}, {"frequency_cm-1": 144, "symmetry": "B2", "area_percent_of_strongest": "<1", "kinetic_energy_and_motion": "F 63%, Te 31%; turns TeF₃ groups"}, {"frequency_cm-1": 146, "symmetry": "B3", "area_percent_of_strongest": "<1", "kinetic_energy_and_motion": "F 54%, Te 35%; turns TeF₃ groups"}, {"frequency_cm-1": 151, "symmetry": "A", "area_percent_of_strongest": 15, "kinetic_energy_and_motion": "F 62%, Te 25%; turns TeF₃ groups"}, {"frequency_cm-1": 154, "symmetry": "B3", "area_percent_of_strongest": 3, "kinetic_energy_and_motion": "F 70%; turns TeF₃ groups"}, {"frequency_cm-1": 155, "symmetry": "B1", "area_percent_of_strongest": "<1", "kinetic_energy_and_motion": "F 52%, Te 22%, O 22%; turns TeF₃ groups"}, {"frequency_cm-1": 157, "symmetry": "B2", "area_percent_of_strongest": "<1", "kinetic_energy_and_motion": "F 74%; turns TeF₃ groups"}, {"frequency_cm-1": 161, "symmetry": "B1", "area_percent_of_strongest": "<1", "kinetic_energy_and_motion": "O 46%, F 32%, Te 16%"}, {"frequency_cm-1": 163, "symmetry": "B2", "area_percent_of_strongest": "<1", "kinetic_energy_and_motion": "O 39%, F 33%, Te 26%"}, {"frequency_cm-1": 165, "symmetry": "B2", "area_percent_of_strongest": "<1", "kinetic_energy_and_motion": "O 40%, F 26%, Te 25%"}, {"frequency_cm-1": 167, "symmetry": "A", "area_percent_of_strongest": 1, "kinetic_energy_and_motion": "F 47%, O 40%"}, {"frequency_cm-1": 168, "symmetry": "B3", "area_percent_of_strongest": 4, "kinetic_energy_and_motion": "F 38%, O 34%, Te 19%"}, {"frequency_cm-1": 168, "symmetry": "A", "area_percent_of_strongest": 8, "kinetic_energy_and_motion": "F 34%, O 34%, Te 24%"}, {"frequency_cm-1": 176, "symmetry": "A", "area_percent_of_strongest": 2, "kinetic_energy_and_motion": "F 45%, O 34%, Te 16%"}, {"frequency_cm-1": 177, "symmetry": "B1", "area_percent_of_strongest": "<1", "kinetic_energy_and_motion": "F 62%, O 19%, Te 19%; turns TeF₃ groups"}, {"frequency_cm-1": 180, "symmetry": "B3", "area_percent_of_strongest": "<1", "kinetic_energy_and_motion": "O 53%, F 28%"}, {"frequency_cm-1": 187, "symmetry": "A", "area_percent_of_strongest": "<1", "kinetic_energy_and_motion": "F 50%, O 25%, Te 20%; turns TeF₃ groups"}, {"frequency_cm-1": 189, "symmetry": "B2", "area_percent_of_strongest": "<1", "kinetic_energy_and_motion": "F 48%, O 34%"}, {"frequency_cm-1": 190, "symmetry": "B1", "area_percent_of_strongest": "<1", "kinetic_energy_and_motion": "O 53%, F 31%"}, {"frequency_cm-1": 199, "symmetry": "B3", "area_percent_of_strongest": "<1", "kinetic_energy_and_motion": "O 52%, F 30%"}, {"frequency_cm-1": 202, "symmetry": "B1", "area_percent_of_strongest": "<1", "kinetic_energy_and_motion": "O 47%, F 23%, Te 18%"}, {"frequency_cm-1": 213, "symmetry": "B2", "area_percent_of_strongest": "<1", "kinetic_energy_and_motion": "O 55%, Te 16%, S 15%"}, {"frequency_cm-1": 227, "symmetry": "B1", "area_percent_of_strongest": 3, "kinetic_energy_and_motion": "O 48%, F 35%"}, {"frequency_cm-1": 228, "symmetry": "B3", "area_percent_of_strongest": "<1", "kinetic_energy_and_motion": "O 48%, Te 20%, F 18%"}, {"frequency_cm-1": 228, "symmetry": "A", "area_percent_of_strongest": 20, "kinetic_energy_and_motion": "O 69%, F 21%; turns SO₄ groups"}, {"frequency_cm-1": 241, "symmetry": "B2", "area_percent_of_strongest": 1, "kinetic_energy_and_motion": "F 61%, O 33%; bends TeF₃ groups"}, {"frequency_cm-1": 241, "symmetry": "B3", "area_percent_of_strongest": "<1", "kinetic_energy_and_motion": "F 53%, O 38%"}, {"frequency_cm-1": 244, "symmetry": "A", "area_percent_of_strongest": 25, "kinetic_energy_and_motion": "F 87%; bends TeF₃ groups"}, {"frequency_cm-1": 251, "symmetry": "B1", "area_percent_of_strongest": "<1", "kinetic_energy_and_motion": "F 79%; bends TeF₃ groups"}, {"frequency_cm-1": 252, "symmetry": "B2", "area_percent_of_strongest": "<1", "kinetic_energy_and_motion": "F 48%, O 42%"}, {"frequency_cm-1": 253, "symmetry": "B3", "area_percent_of_strongest": "<1", "kinetic_energy_and_motion": "F 74%, O 18%; bends TeF₃ groups"}, {"frequency_cm-1": 262, "symmetry": "B3", "area_percent_of_strongest": "<1", "kinetic_energy_and_motion": "F 74%, O 16%; bends TeF₃ groups"}, {"frequency_cm-1": 263, "symmetry": "B2", "area_percent_of_strongest": 1, "kinetic_energy_and_motion": "F 81%; bends TeF₃ groups"}, {"frequency_cm-1": 266, "symmetry": "A", "area_percent_of_strongest": 4, "kinetic_energy_and_motion": "F 88%; bends TeF₃ groups"}, {"frequency_cm-1": 268, "symmetry": "B2", "area_percent_of_strongest": "<1", "kinetic_energy_and_motion": "F 91%; bends TeF₃ groups"}, {"frequency_cm-1": 269, "symmetry": "A", "area_percent_of_strongest": 3, "kinetic_energy_and_motion": "F 83%; bends TeF₃ groups"}, {"frequency_cm-1": 270, "symmetry": "B1", "area_percent_of_strongest": "<1", "kinetic_energy_and_motion": "F 80%; bends TeF₃ groups"}, {"frequency_cm-1": 273, "symmetry": "B3", "area_percent_of_strongest": "<1", "kinetic_energy_and_motion": "F 71%; bends TeF₃ groups"}, {"frequency_cm-1": 274, "symmetry": "B1", "area_percent_of_strongest": "<1", "kinetic_energy_and_motion": "F 81%; bends TeF₃ groups"}, {"frequency_cm-1": 278, "symmetry": "A", "area_percent_of_strongest": 5, "kinetic_energy_and_motion": "F 80%; bends TeF₃ groups"}, {"frequency_cm-1": 283, "symmetry": "B1", "area_percent_of_strongest": "<1", "kinetic_energy_and_motion": "F 81%; bends TeF₃ groups"}, {"frequency_cm-1": 285, "symmetry": "B2", "area_percent_of_strongest": "<1", "kinetic_energy_and_motion": "F 72%; bends TeF₃ groups"}, {"frequency_cm-1": 290, "symmetry": "B3", "area_percent_of_strongest": "<1", "kinetic_energy_and_motion": "F 78%; bends TeF₃ groups"}, {"frequency_cm-1": 297, "symmetry": "B1", "area_percent_of_strongest": "<1", "kinetic_energy_and_motion": "F 84%; bends TeF₃ groups"}, {"frequency_cm-1": 298, "symmetry": "A", "area_percent_of_strongest": 5, "kinetic_energy_and_motion": "F 83%; bends TeF₃ groups"}, {"frequency_cm-1": 299, "symmetry": "B3", "area_percent_of_strongest": "<1", "kinetic_energy_and_motion": "F 86%; bends TeF₃ groups"}, {"frequency_cm-1": 302, "symmetry": "B3", "area_percent_of_strongest": "<1", "kinetic_energy_and_motion": "F 88%; bends TeF₃ groups"}, {"frequency_cm-1": 303, "symmetry": "B2", "area_percent_of_strongest": "<1", "kinetic_energy_and_motion": "F 87%; bends TeF₃ groups"}, {"frequency_cm-1": 305, "symmetry": "B2", "area_percent_of_strongest": "<1", "kinetic_energy_and_motion": "F 81%; bends TeF₃ groups"}, {"frequency_cm-1": 305, "symmetry": "A", "area_percent_of_strongest": 6, "kinetic_energy_and_motion": "F 88%; bends TeF₃ groups"}, {"frequency_cm-1": 310, "symmetry": "B1", "area_percent_of_strongest": "<1", "kinetic_energy_and_motion": "F 86%; bends TeF₃ groups"}, {"frequency_cm-1": 418, "symmetry": "B3", "area_percent_of_strongest": "<1", "kinetic_energy_and_motion": "O 98%; bends SO₄ groups"}, {"frequency_cm-1": 419, "symmetry": "A", "area_percent_of_strongest": 8, "kinetic_energy_and_motion": "O 97%; bends SO₄ groups"}, {"frequency_cm-1": 420, "symmetry": "B2", "area_percent_of_strongest": "<1", "kinetic_energy_and_motion": "O 97%; bends SO₄ groups"}, {"frequency_cm-1": 423, "symmetry": "B1", "area_percent_of_strongest": "<1", "kinetic_energy_and_motion": "O 98%; bends SO₄ groups"}, {"frequency_cm-1": 455, "symmetry": "A", "area_percent_of_strongest": 7, "kinetic_energy_and_motion": "O 94%; bends SO₄ groups"}, {"frequency_cm-1": 455, "symmetry": "B3", "area_percent_of_strongest": "<1", "kinetic_energy_and_motion": "O 94%; bends SO₄ groups"}, {"frequency_cm-1": 455, "symmetry": "B2", "area_percent_of_strongest": 1, "kinetic_energy_and_motion": "O 96%; bends SO₄ groups"}, {"frequency_cm-1": 458, "symmetry": "B1", "area_percent_of_strongest": "<1", "kinetic_energy_and_motion": "O 95%; bends SO₄ groups"}, {"frequency_cm-1": 519, "symmetry": "B1", "area_percent_of_strongest": "<1", "kinetic_energy_and_motion": "F 87%; stretches Te–F"}, {"frequency_cm-1": 523, "symmetry": "B2", "area_percent_of_strongest": 1, "kinetic_energy_and_motion": "F 88%; stretches Te–F antisymmetrically"}, {"frequency_cm-1": 523, "symmetry": "A", "area_percent_of_strongest": 100, "kinetic_energy_and_motion": "F 86%; stretches Te–F"}, {"frequency_cm-1": 524, "symmetry": "B3", "area_percent_of_strongest": 18, "kinetic_energy_and_motion": "F 87%; stretches Te–F"}, {"frequency_cm-1": 580, "symmetry": "B3", "area_percent_of_strongest": 3, "kinetic_energy_and_motion": "F 80%; stretches Te–F antisymmetrically"}, {"frequency_cm-1": 581, "symmetry": "B1", "area_percent_of_strongest": 3, "kinetic_energy_and_motion": "F 57%, O 27%; stretches Te–F antisymmetrically"}, {"frequency_cm-1": 581, "symmetry": "A", "area_percent_of_strongest": 39, "kinetic_energy_and_motion": "F 76%; stretches Te–F antisymmetrically"}, {"frequency_cm-1": 582, "symmetry": "B2", "area_percent_of_strongest": 10, "kinetic_energy_and_motion": "F 50%, O 33%"}, {"frequency_cm-1": 588, "symmetry": "A", "area_percent_of_strongest": "<1", "kinetic_energy_and_motion": "F 78%; stretches Te–F antisymmetrically"}, {"frequency_cm-1": 590, "symmetry": "B3", "area_percent_of_strongest": 1, "kinetic_energy_and_motion": "O 53%, F 27%, S 15%; bends SO₄ groups"}, {"frequency_cm-1": 591, "symmetry": "A", "area_percent_of_strongest": 5, "kinetic_energy_and_motion": "O 63%, S 20%; bends SO₄ groups"}, {"frequency_cm-1": 592, "symmetry": "B2", "area_percent_of_strongest": 7, "kinetic_energy_and_motion": "F 48%, O 35%"}, {"frequency_cm-1": 594, "symmetry": "B1", "area_percent_of_strongest": 2, "kinetic_energy_and_motion": "F 56%, O 28%; stretches Te–F antisymmetrically"}, {"frequency_cm-1": 595, "symmetry": "B3", "area_percent_of_strongest": 2, "kinetic_energy_and_motion": "F 75%; stretches Te–F antisymmetrically"}, {"frequency_cm-1": 600, "symmetry": "B1", "area_percent_of_strongest": 2, "kinetic_energy_and_motion": "O 52%, F 33%; bends SO₄ groups"}, {"frequency_cm-1": 601, "symmetry": "B2", "area_percent_of_strongest": 1, "kinetic_energy_and_motion": "O 42%, F 39%"}, {"frequency_cm-1": 602, "symmetry": "A", "area_percent_of_strongest": 39, "kinetic_energy_and_motion": "F 58%, O 27%; stretches Te–F"}, {"frequency_cm-1": 606, "symmetry": "B1", "area_percent_of_strongest": "<1", "kinetic_energy_and_motion": "O 67%, S 20%; bends SO₄ groups"}, {"frequency_cm-1": 608, "symmetry": "B3", "area_percent_of_strongest": "<1", "kinetic_energy_and_motion": "O 75%, S 18%; bends SO₄ groups"}, {"frequency_cm-1": 608, "symmetry": "A", "area_percent_of_strongest": 24, "kinetic_energy_and_motion": "O 49%, F 34%; bends SO₄ groups"}, {"frequency_cm-1": 608, "symmetry": "B2", "area_percent_of_strongest": "<1", "kinetic_energy_and_motion": "O 53%, F 29%; bends SO₄ groups"}, {"frequency_cm-1": 610, "symmetry": "B3", "area_percent_of_strongest": "<1", "kinetic_energy_and_motion": "F 59%, O 24%; stretches Te–F"}, {"frequency_cm-1": 614, "symmetry": "B1", "area_percent_of_strongest": 3, "kinetic_energy_and_motion": "F 41%, O 40%"}, {"frequency_cm-1": 618, "symmetry": "A", "area_percent_of_strongest": 8, "kinetic_energy_and_motion": "O 64%, S 18%, F 15%; bends SO₄ groups"}, {"frequency_cm-1": 620, "symmetry": "B2", "area_percent_of_strongest": 1, "kinetic_energy_and_motion": "F 66%, O 19%; stretches Te–F"}, {"frequency_cm-1": 627, "symmetry": "B3", "area_percent_of_strongest": "<1", "kinetic_energy_and_motion": "O 62%, F 21%; bends SO₄ groups"}, {"frequency_cm-1": 631, "symmetry": "B2", "area_percent_of_strongest": 1, "kinetic_energy_and_motion": "O 49%, F 35%; bends SO₄ groups"}, {"frequency_cm-1": 634, "symmetry": "B1", "area_percent_of_strongest": 3, "kinetic_energy_and_motion": "F 74%; stretches Te–F antisymmetrically"}, {"frequency_cm-1": 654, "symmetry": "B2", "area_percent_of_strongest": "<1", "kinetic_energy_and_motion": "F 85%; stretches Te–F"}, {"frequency_cm-1": 654, "symmetry": "A", "area_percent_of_strongest": 99, "kinetic_energy_and_motion": "F 81%; stretches Te–F"}, {"frequency_cm-1": 654, "symmetry": "B3", "area_percent_of_strongest": "<1", "kinetic_energy_and_motion": "F 85%; stretches Te–F"}, {"frequency_cm-1": 654, "symmetry": "B1", "area_percent_of_strongest": "<1", "kinetic_energy_and_motion": "F 80%; stretches Te–F"}, {"frequency_cm-1": 662, "symmetry": "B3", "area_percent_of_strongest": "<1", "kinetic_energy_and_motion": "F 86%; stretches Te–F"}, {"frequency_cm-1": 664, "symmetry": "A", "area_percent_of_strongest": 29, "kinetic_energy_and_motion": "F 83%; stretches Te–F"}, {"frequency_cm-1": 666, "symmetry": "B2", "area_percent_of_strongest": "<1", "kinetic_energy_and_motion": "F 85%; stretches Te–F"}, {"frequency_cm-1": 671, "symmetry": "B1", "area_percent_of_strongest": 2, "kinetic_energy_and_motion": "F 82%; stretches Te–F"}, {"frequency_cm-1": 984, "symmetry": "B3", "area_percent_of_strongest": "<1", "kinetic_energy_and_motion": "O 99%; stretches S–O symmetrically"}, {"frequency_cm-1": 987, "symmetry": "B1", "area_percent_of_strongest": "<1", "kinetic_energy_and_motion": "O 98%; stretches S–O symmetrically"}, {"frequency_cm-1": 988, "symmetry": "B2", "area_percent_of_strongest": "<1", "kinetic_energy_and_motion": "O 99%; stretches S–O symmetrically"}, {"frequency_cm-1": 989, "symmetry": "A", "area_percent_of_strongest": 35, "kinetic_energy_and_motion": "O 99%; stretches S–O symmetrically"}, {"frequency_cm-1": 1037, "symmetry": "A", "area_percent_of_strongest": 4, "kinetic_energy_and_motion": "O 53%, S 46%; stretches S–O antisymmetrically"}, {"frequency_cm-1": 1039, "symmetry": "B2", "area_percent_of_strongest": 6, "kinetic_energy_and_motion": "O 53%, S 46%; stretches S–O antisymmetrically"}, {"frequency_cm-1": 1047, "symmetry": "B3", "area_percent_of_strongest": 10, "kinetic_energy_and_motion": "O 55%, S 44%; stretches S–O antisymmetrically"}, {"frequency_cm-1": 1056, "symmetry": "B1", "area_percent_of_strongest": 2, "kinetic_energy_and_motion": "O 54%, S 45%; stretches S–O antisymmetrically"}, {"frequency_cm-1": 1061, "symmetry": "A", "area_percent_of_strongest": 12, "kinetic_energy_and_motion": "O 54%, S 45%; stretches S–O antisymmetrically"}, {"frequency_cm-1": 1086, "symmetry": "B1", "area_percent_of_strongest": 3, "kinetic_energy_and_motion": "O 54%, S 45%; stretches S–O antisymmetrically"}, {"frequency_cm-1": 1087, "symmetry": "B2", "area_percent_of_strongest": 4, "kinetic_energy_and_motion": "O 54%, S 44%; stretches S–O antisymmetrically"}, {"frequency_cm-1": 1091, "symmetry": "B1", "area_percent_of_strongest": 3, "kinetic_energy_and_motion": "O 55%, S 44%; stretches S–O antisymmetrically"}, {"frequency_cm-1": 1093, "symmetry": "A", "area_percent_of_strongest": 7, "kinetic_energy_and_motion": "O 55%, S 44%; stretches S–O antisymmetrically"}, {"frequency_cm-1": 1113, "symmetry": "B3", "area_percent_of_strongest": 1, "kinetic_energy_and_motion": "O 54%, S 45%; stretches S–O antisymmetrically"}, {"frequency_cm-1": 1126, "symmetry": "B2", "area_percent_of_strongest": 4, "kinetic_energy_and_motion": "O 55%, S 44%; stretches S–O antisymmetrically"}, {"frequency_cm-1": 1144, "symmetry": "B3", "area_percent_of_strongest": 10, "kinetic_energy_and_motion": "O 54%, S 45%; stretches S–O antisymmetrically"}], "optical_modes_by_where_symmetry_allows_them": {"Raman": "39A", "Raman and infrared": "38B1 + 38B2 + 38B3"}, "mean_electronic_permittivity": 2.67}, "structure": {"cell": {"a": 9.019, "b": 9.086, "c": 9.698}, "sites": [["Te", "4a", 0.0446, 0.1529, 0.0336], ["Te", "4a", 0.0632, 0.6724, 0.9165], ["S", "4a", 0.1597, 0.4589, 0.2165], ["O", "4a", 0.0445, 0.3508, 0.1754], ["O", "4a", 0.1327, 0.5081, 0.3604], ["O", "4a", 0.1586, 0.5865, 0.1229], ["O", "4a", 0.1915, 0.6108, 0.7138], ["F", "4a", -0.0067, 0.9766, 0.6027], ["F", "4a", 0.0857, 0.9704, 0.9406], ["F", "4a", 0.0656, 0.2213, 0.7298], ["F", "4a", 0.1057, 0.2005, 0.4721], ["F", "4a", 0.1515, 0.0767, 0.1805], ["F", "4a", 0.2297, 0.2195, 0.9672]], "relaxed_in": "r²SCAN", "starting_structure": "a calculated one from the Materials Project"}, "ground_state": {"method": "r²SCAN", "program": "dft", "energy_above_hull_meV_per_atom": 0, "magnetic_order": "none"}, "notes_on_the_results": {"notes": ["Its lines under 50 cm⁻¹ aren't counted among the strongest, in the shares or in the efficiencies. They lie close to the laser's own line, and their areas go nearly as the inverse square of an unsure frequency. As calculated, and in percent of the strongest line above 50 cm⁻¹, those areas are 34 at 27, 9 at 31, 5 at 38, 16 at 42, 5 at 43, under 1 at 46 and 4 at 49 cm⁻¹.", "The line at 654 cm⁻¹ is 99% as strong as the strongest, so a small error could make them change places.", "In the vibration at 523 cm⁻¹, with the largest move of an atom taken as 0.1 Å, the first-order changes of length include −0.01 to +0.11 Å for Te–F (1.85 to 1.92 Å long, and changing most at 1.92).", "For the three strongest lines above 50 cm⁻¹, the sites with at least 15% of the kinetic energy are: F2 (82%) in the A line at 523 cm⁻¹; F1 (63%) in the A line at 654 cm⁻¹; F6 (54%) in the A line at 581 cm⁻¹. An element's sites are numbered in the structure's order.", "Polar modes are given at their transverse frequencies, with only the Raman area that is scattered within about 15 cm⁻¹ of those. Their longitudinal and oblique waves scatter at other frequencies, up to 1157 cm⁻¹, and are left out of the lines, the total and the shares.", "The remaining notes are on the crystal's structure and ground state.", "The ground state's band edges weren't searched for again with spin–orbit coupling, so its gap with that may be too wide."]}, "run_times": {"this_property": ["r²SCAN DFPT Γ-point phonons, permittivity and Born charges with their ground state (52 atoms, 3×3×3 k-mesh, further k-points of its own for the field's response): 9.3 min on 16 vCPUs (AMD EPYC).", "r²SCAN DFPT Raman tensors and χ⁽²⁾ with their ground state (52 atoms, 2×2×2 k-mesh, further k-points of its own for the field's response): 18 min on 16 vCPUs (Intel Xeon).", "Together these used 7.2 vCPU-hours."]}}